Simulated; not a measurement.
{"formula": "Ba2NpO4", "space_group": "I4/mmm", "property": "effective masses", "method": {"name": "r²SCAN without spin–orbit coupling or phonons, as the bare bands' conductivity masses, averaged over each edge's carriers at 300 K", "program": "The DFT code and BoltzTraP2 26.3.1", "known_error": "We have no test on magnets or on f bands, whose masses depend strongly on the functional."}, "notes": ["A carrier's mass is the harmonic mean over directions.", "The distance to the next band is the least at one k-point, among the states within 0.1 eV of the edge.", "A density-of-states mass is that of one band with both spins which would hold as many carriers.", "The moments are held in their order, which a real crystal may have lost at 300 K. Another order, even of nearly the same energy, can halve or double a heavy mass.", "Values are capped at 50 mₑ. A heavier mass is only rough, and the interpolation's noise can make it far too light.", "In reality an actinide's 5f bands are much changed by spin–orbit coupling and by correlation, which are left out, so the figures for any edge that is made of them are only a rough guide.", "Coordinates of k are in the reciprocal axes of the conventional cell.", "The remaining notes are on the crystal's structure and ground state.", "A partly filled 5f shell has several states in r²SCAN, and a calculation can end in one that is up to 0.1 eV per atom above the lowest, with another gap and another ranking of the magnetic orders.", "The ground state's moments on neptunium are the spins alone, without the orbital moments that spin–orbit coupling brings. The real moments on neptunium, and their order, may be quite different, or they may vanish.", "r²SCAN puts the filled 5f levels of neptunium too high and the empty ones too low, so the real gap may be much wider than r²SCAN's, as it was by 1.5 to 2 eV in our tests of three dioxides.", "r²SCAN can choose the wrong magnetic order, or give one to a crystal that really has none."], "caution": "Some of these results are doubtful; see the notes after them.", "values": {"electron_mass_mₑ": 1.2, "electron_masses_by_direction_mₑ": {"in the ab plane": 1.2, "along c": 1.2}, "electron_density_of_states_mass_mₑ": 1.2, "effective_density_of_conduction_states_at_300_K_per_cm3": 3.2e+19, "conduction_bottom_at": "zone-boundary point k = (0.5, 0.5, 0)", "distance_to_the_next_conduction_band_of_its_spin_eV": 0.13, "distance_to_the_conduction_bottom_of_the_other_spin_eV": 0.2, "hole_mass_mₑ": 2.8, "hole_masses_by_direction_mₑ": {"in the ab plane": 1.9, "along c": "over 50"}, "hole_density_of_states_mass_mₑ": 2.7, "effective_density_of_valence_states_at_300_K_per_cm3": 1.1e+20, "valence_top_at": "zone-boundary point k = (0, 0, 1)", "distance_to_the_next_valence_band_of_its_spin_eV": 0.02, "distance_to_the_valence_top_of_the_other_spin_eV": 2.64}, "structure": {"cell": {"a": 4.435, "c": 13.49}, "sites": [["Ba", "4e", 0, 0, 0.3522], ["Np", "2a", 0, 0, 0], ["O", "4c", 0, 0.5, 0], ["O", "4e", 0, 0, 0.1659]], "relaxed_in": "r²SCAN", "starting_structure": "a calculated one from the Alexandria database"}, "ground_state": {"method": "r²SCAN", "program": "dft", "energy_above_hull_meV_per_atom": 15, "magnetic_order": "ferromagnetic", "kind_of_order_is_decided_in_this_method": false}, "notes_on_the_results": {"notes": ["Holes, whose edge lies at the zone-boundary point k = (0, 0, 1): 1.93 mₑ in the ab plane and 55 along c, with a harmonic mean of 2.85. Their density-of-states mass, that of one band with both spins which would hold as many carriers as all their valleys do, is 2.68 mₑ. At the edge's own wavevector, the next band of its spin lies 0.21 eV lower. Among the states within 0.1 eV of the edge, that vertical distance falls to about 0.02 eV. The other spin's edge lies about 2.64 eV lower.", "HSE06 puts the conduction bottom at zone-boundary point k = (0, 0, 1), so the electrons' masses may differ from these.", "The gap of these bands, 0.99 eV, is well under HSE06's, 2.71, so their edges may be other states than the real ones, or have other shapes.", "The remaining notes are on the crystal's structure and ground state.", "The magnetic order is undecided, since an order that lay near or below parallel spins in rougher runs has no final run on this structure.", "A distortion to a lower symmetry shifts atoms by up to 0.02 Å, which is averaged out in the structure that is given."]}, "run_times": {"this_property": ["r²SCAN single point with band energies, 5 runs (7 atoms, 288 k-points, spin-polarised): from 37 s (bands at 294 k-points) to 87 s (bands at 320 k-points) on 16 vCPUs (Intel Xeon), summing to 5.3 min.", "BoltzTraP2, band interpolation and Boltzmann transport (7 atoms, 7 bands, 629 irreducible k-points): 11 s on 4 vCPUs (AMD EPYC).", "Together these used 86 vCPU-minutes."]}}